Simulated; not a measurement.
{"material": "amorphous Ge₃₃Se₃₆Te₃₁", "family": "selector and phase-change alloys", "design": {"base": "Ge", "second": "Te", "second_percent": 31, "third": "Se", "third_percent": 36, "fourth": null, "fourth_percent": 0}, "nominal_atomic_percent": {"Ge": 33.0, "Se": 36.0, "Te": 31.0}, "method": "A learned potential (a NEP) cooled 6 melts of about 100 atoms (starting temperature 1200 K) at 0.7 K/ps, under 0.3 GPa, and another, PET-MAD, annealed them. r²SCAN+rVV10 then relaxed each glass's atoms and volume at 0 K. The melts were cooled under a load, which was chosen to bring six trial glasses near their measured densities. So fast a quench leaves more disorder than a real glass has, and the composition may really crystallise or unmix. VASP then calculated the cells in r²SCAN+rVV10 at one k-point, without spin. A cell counts as relaxed if no force is over 0.15 eV/Å. A learned potential proposes how the ions follow a strain or a field, and directions in which it slides are pinned. That can leave one cell's modulus a fifth too high. The moduli are Voigt's averages, an upper bound. Neighbours are counted within 0.4 Å of the sum of their covalent radii but not across four-membered rings, and their means are over the atoms. The mean bond length averages each kind of bond's median. The formation energy is from the elements' crystals and molecules, whose runs had their own cutoff and k-meshes, with no correction. The electrons' responses are plain r²SCAN's. The spectrum is of independent electrons on a finer mesh, with the empty bands raised by HSE06's shift. Tauc's line is fitted where α is 100,000 to 400,000 per cm. The index is at 1550 nm, from that spectrum alone. The index leaves out the defects' absorption, below the Tauc gap or under 0.25 eV in r²SCAN. A nearly gapless cell's index can be a fifth from the others'.", "check_against_measurements": {"summary": "Against measurements on chalcogenide films and glasses, this method's mean error, and its root-mean-square error in a change, were: density 3% low and 4% (32 cases, and 1 with no value); Young's modulus 14% low and 20% (32 cases); index 7% high and 11% (18 cases); dielectric constant κ 4% high and 24% (8 cases, and 2 with no value); Tauc gap 22% low and 29% (27 cases). Over amorphous materials of all sorts, they were 1% high and 2% for 50 bond lengths, and 1% high and 13% for 53 coordination numbers. Between like materials the Tauc gap did no better than predicting no change. There were too few cases to judge dielectric constant κ. No formation energy or thermal conductivity was compared.", "properties": {"density": {"bar": "met", "least_change_taken_as_resolved": "10%"}, "Young's modulus": {"bar": "missed, with an error in a change of 20%, against a bar of 13% and 44% for predicting no change", "least_change_taken_as_resolved": "22%"}, "refractive index": {"bar": "missed, with an error in a change of 11%, against a bar of 3.5% and 22% for predicting no change", "least_change_taken_as_resolved": "13%"}, "mean bond length": {"bar": "missed, with an error in a change of 2.7% among films, against a bar of 2% and 22% for predicting no change", "least_change_taken_as_resolved": "4%"}, "mean coordination number": {"bar": "missed, with an error in a change of 13% (15% among films), against a bar of 10% and 69% for predicting no change", "least_change_taken_as_resolved": "17%"}}, "failed": {"Tauc gap, between like materials": "an error in a change of 29%, against a bar of 9% and 24% for predicting no change"}}, "remarks": ["Tauc's line is fitted to the cells' mean r²SCAN spectrum of independent electrons, raised by that much, where α is 100,000 to 400,000 cm⁻¹."], "density_g_per_cm3": {"mean": 4.792, "standard_error": 0.012, "cells": 6}, "youngs_modulus_gpa": {"mean": 18.536, "standard_error": 0.602, "cells": 6}, "refractive_index": {"mean": 3.157, "standard_error": 0.039, "cells": 4}, "static_dielectric_constant": {"mean": 13.966, "standard_error": 0.213, "cells": 3}, "tauc_gap_ev": {"mean": 0.991, "standard_error": 0.081, "cells": 4}, "mean_coordination": {"mean": 2.663, "standard_error": 0.008, "cells": 6}, "mean_bond_length_angstrom": {"mean": 2.509, "standard_error": 0.002, "cells": 6}, "formation_energy_ev_per_atom": {"mean": -0.079, "standard_error": 0.002, "cells": 6}, "reuss_lower_bound_on_youngs_modulus_gpa": 16.605, "neighbours": {"Ge": {"Ge": {"number": 0.232, "median_distance_angstrom": 2.504}, "Se": {"number": 2.177, "median_distance_angstrom": 2.397}, "Te": {"number": 1.374, "median_distance_angstrom": 2.623}}, "Se": {"Ge": {"number": 1.995, "median_distance_angstrom": 2.397}, "Te": {"number": 0.079, "median_distance_angstrom": 2.579}}, "Te": {"Ge": {"number": 1.462, "median_distance_angstrom": 2.623}, "Se": {"number": 0.091, "median_distance_angstrom": 2.579}, "Te": {"number": 0.602, "median_distance_angstrom": 2.796}}}, "spectrum": {"note": "Near and below the gap it includes the defect states that so fast a quench leaves.", "photon_energy_ev": [0.5, 1.0, 1.5, 2.0, 2.5, 3.0, 3.5, 4.0], "epsilon_2": [0.0, 0.288, 2.757, 5.621, 7.603, 8.387, 8.393, 8.816]}, "notes_on_the_results": {"remarks": ["Cell 1 gave no response to a field. The electrons didn't reach self-consistency.", "HSE06's highest filled and lowest empty levels at Γ, which may be a defect's, lie 1.20, 1.07, 1.32, 1.05 eV apart in the cells. It puts the six levels on each side of the gap 0.43 eV further apart, on average, than r²SCAN does.", "The cells' own indices are 3.106, 3.223, 3.073, 3.225, and those cells' mean density is 4.784 g/cm³."]}, "run_times": ["melt and quench on a learned NEP in LAMMPS, and an anneal on PET-MAD-S 1.6, 6 runs (100 atoms): 972 to 1,108 s each on 4 vCPUs (AMD EPYC, Intel Xeon).", "r²SCAN+rVV10 relaxation in VASP, 6 runs (100 atoms): 653 to 1,612 s each on 16 vCPUs (AMD EPYC, Intel Xeon).", "r²SCAN response to a field in VASP, with no result: 7,914 s on 16 vCPUs (AMD EPYC).", "r²SCAN+rVV10 elastic constants in VASP, 6 runs (100 atoms): 889 to 1,703 s each on 16 vCPUs (AMD EPYC).", "HSE06 levels in VASP, 4 runs (100 atoms): 177 to 363 s each on 16 vCPUs (AMD EPYC, Intel Xeon).", "r²SCAN optical spectrum in VASP, 4 runs (100 atoms): 346 to 1,054 s each on 16 vCPUs (AMD EPYC, Intel Xeon).", "r²SCAN response to a field in VASP, 3 runs (100 atoms): 2,508 to 4,986 s each on 16 vCPUs (AMD EPYC).", "r²SCAN+rVV10 force constants in VASP, 3 runs (100 atoms): 686 to 1,226 s each on 16 vCPUs (AMD EPYC, Intel Xeon)."]}